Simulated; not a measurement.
{"formula": "La5Mo2O12", "space_group": "P1", "property": "surface energy and band edges", "of": {"face": "(1 0 0)", "terminations": ["2 O, with Mo at 0.80 Å beneath it as cut", "LaO2, with 2 O at 0.54 Å and Mo at 1.25 Å beneath it as cut"]}, "method": {"name": "r²SCAN+U (U = 2.7 eV on Mo) on a slab", "program": "dft"}, "notes": ["Those differ slightly, which adds to the error of any difference between the runs, and can by itself fail a check.", "The cut breaks 11.2 La–O (2.42 to 2.49 Å) and 3.7 Mo–O (2.00 to 2.11 Å) bonds per nm², for the two new faces together.", "The slab's two sides differ, so its energy and stress are their means, and any pair of numbers is in the order of the terminations.", "With a U, the d or f electrons at a face may have several states, and no other was sought.", "The slab is bare and stoichiometric. A learned potential (PET-OMat) chose its cut.", "The remaining notes are on the crystal's structure and ground state.", "The gap in r²SCAN+U may be too narrow, but a U on Mo or W can also open a gap in a crystal that is really a metal.", "r²SCAN+U can choose the wrong magnetic order, or give one to a crystal that really has none.", "With a U, an order of the d orbitals can distort a crystal far more than it really does."], "caution": "Some of these results are doubtful; see the notes after them.", "values": {"mean_surface_energy_J_per_m2": null, "ionisation_energy_eV": null, "electron_affinity_eV": null}, "structure": {"cell": {"a": 6.127, "b": 7.141, "c": 7.823, "alpha": 105.71, "beta": 90.06, "gamma": 115.33}, "sites": [["La", "1a", 0, 0, 0], ["La", "1a", 0.0043, 0.9998, 0.5273], ["La", "1a", 0.3819, 0.7656, 0.7167], ["La", "1a", 0.388, 0.7633, 0.1893], ["La", "1a", 0.6922, 0.3826, 0.8552], ["Mo", "1a", 0.4666, 0.3814, 0.359], ["Mo", "1a", 0.9382, 0.3821, 0.3531], ["O", "1a", 0.1005, 0.6964, 0.9384], ["O", "1a", 0.1214, 0.7045, 0.4385], ["O", "1a", 0.2001, 0.3802, 0.525], ["O", "1a", 0.2096, 0.3842, 0.1835], ["O", "1a", 0.2857, 0.0764, 0.2803], ["O", "1a", 0.2895, 0.0734, 0.7811], ["O", "1a", 0.5914, 0.6868, 0.4321], ["O", "1a", 0.5987, 0.6924, 0.9354], ["O", "1a", 0.6912, 0.3846, 0.541], ["O", "1a", 0.6982, 0.3781, 0.1764], ["O", "1a", 0.7858, 0.0676, 0.7757], ["O", "1a", 0.7995, 0.0592, 0.2827]], "relaxed_in": "r²SCAN+U (U = 2.7 eV on Mo)", "starting_structure": "a calculated one from the Alexandria database", "slab": {"atoms": 76, "thickness_A": 21.9, "surface_cell": {"a": 7.14, "b": 7.82, "gamma": 105.7}}}, "ground_state": {"method": "r²SCAN+U", "program": "dft", "energy_above_hull_meV_per_atom": 0, "magnetic_order": "antiferromagnetic"}, "notes_on_the_results": {"notes": ["As cut, the slab has an electric field inside, from a polar cut or from charge that passes between its sides, and it wasn't relaxed. Another termination of this face needn't have one. Such a field tilts a slab's levels, and makes its energy depend on its thickness. So its figures are unreliable, and none is given as a value.", "The remaining notes are on the crystal's structure and ground state.", "The crystal's structure is within 0.1 Å of space group C2.", "The crystal's relaxation began in space group C2/m with 19 atoms in the primitive cell, and didn't keep that symmetry.", "A U works against bonds between atoms of Mo or W, and favours moments in their place. In this crystal, atoms of Mo or W have moments, and their polyhedra share edges or faces. Not all such neighbours really bond. But if these do, their moments, their couplings and the gap may be false, and a form with shorter bonds may be more stable. An oxide may also seem much more stable than it is: of 36 with such moments, the U lowered the energy above the hull in 28, and by over 100 meV per atom in 11."], "on_the_method": {"known_error": "None applies, since it gives no value."}}, "run_times": {"this_property": ["The learned potential PET-OMat, first guess at the structure, which DFT may not use (38 atoms): 12 s on 4 vCPUs (AMD EPYC).", "The learned potential PET-OMat, screening and relaxations of candidate slabs, 7 runs: from 9 s (at most 96 atoms) to 11 min (at most 200 atoms, 9 faces) on 16 vCPUs (AMD EPYC), summing to 27 min.", "r²SCAN+U single point, with its SCF unconverged, 2 runs (6 k-points, spin-polarised, cell with vacuum): 32 min (114 atoms) and 68 min (152 atoms) on 32 vCPUs (AMD EPYC).", "r²SCAN+U single point, 5 runs (6 k-points, spin-polarised, cell with vacuum): from 26 min (114 atoms) to 2.1 h (152 atoms) on 32 vCPUs, summing to 5.0 h.", "r²SCAN+U single point (76 atoms, 9 k-points, spin-polarised, cell with vacuum): 15 min on 16 vCPUs (AMD EPYC).", "r²SCAN+U single point, 17 runs (spin-polarised): from 29 s (38 atoms, 24 k-points) to 5.4 min (38 atoms, 336 k-points) on 16 vCPUs (AMD EPYC), summing to 38 min.", "r²SCAN+U single point, 6 runs (spin-polarised): from 3.6 min (38 atoms, 448 k-points) to 91 min (190 atoms, 32 k-points, cell with vacuum) on 32 vCPUs, summing to 4.1 h.", "r²SCAN+U relaxation in a fixed cell, 5 runs (spin-polarised): from 1.7 min (38 atoms, 24 k-points, 8 steps) to 10 min (114 atoms, 6 k-points, cell with vacuum, 10 steps) on 16 vCPUs (AMD EPYC), summing to 34 min.", "r²SCAN+U single point with band energies, 3 runs (spin-polarised): from 22 s (38 atoms, 18 k-points, bands at 1 k-point) to 8.7 min (114 atoms, 6 k-points, bands at 17 k-points, cell with vacuum) on 16 vCPUs (AMD EPYC), summing to 17 min.", "HSE06 single point with band energies (38 atoms, 18 k-points, bands at 3 k-points, spin-polarised): 2.3 min on 32 vCPUs (AMD EPYC).", "PBEsol+U single point, 2 runs (38 atoms, 4 k-points, spin-polarised): 17 s each on 4 vCPUs (AMD EPYC).", "PBEsol+U search for the lowest filling of the orbitals (38 atoms, 4 k-points, spin-polarised, light settings): 2.9 min on 4 vCPUs (AMD EPYC).", "HSE06 single point with band energies (38 atoms, 18 k-points, bands at 3 k-points, spin-polarised): 15 min on 32 vCPUs (AMD EPYC).", "HSE06 single point, 2 runs (76 atoms, 2 k-points, spin-polarised, cell with vacuum): 45 min each on 32 vCPUs.", "r²SCAN+U single point, out of memory, 2 runs (152 atoms, spin-polarised, cell with vacuum): 29 s (6 k-points) and 99 s (28 k-points) on 32 vCPUs.", "Together these used 436 vCPU-hours.", "These runs were for 8 cuts of its faces together."]}}